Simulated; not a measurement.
{"formula": "Ag4P3Se4", "space_group": "P-1", "property": "relaxed structure and formation energy", "method": {"name": "r²SCAN", "program": "dft", "known_error": "On compounds other than oxides and halides in our tests, it missed measured formation enthalpies by 0.06 eV per atom and volumes by 1.6% on average. Its competing phases and elements may have used any of our builds. Put on one zero, their energies agreed within 0.13 meV per atom in nine of ten, but about one magnetic run in fifty ended in another state."}, "notes": ["A learned potential took the relaxation's first steps, and DFT finished it. No distortion of lower symmetry was looked for, except any that an order of spins or orbitals brings, so the crystal may be unstable against one.", "The hull is built from a list of measured and predicted phases of these elements, in the same method. Most of those were relaxed by a learned potential and then loosely by DFT, which in a few left the potential's cell as it was.", "In our tests the cohesive energies of 22 transition metals missed by 0.4 eV per atom on average, and a compound carries its elements' errors in proportion.", "A label such as Ag1 counts that element's sites, in the structure's order.", "The formation energy is relative to fcc Ag, black P (measured enthalpies usually start from red P or else from white P, which lies higher) and trigonal Se.", "Our list of phases has no other structure of this formula, so none was compared.", "r²SCAN puts Cu's and Ag's filled d levels too high, so such a compound's gap is typically 0.6 to 1.1 eV too narrow, and can close."], "values": {"formation_energy_eV_per_atom": -0.153, "energy_above_hull_meV_per_atom": 0, "cohesive_energy_eV_per_atom": 3.04, "band_gap_eV": 1.4, "gap_is_direct": false, "least_direct_gap_eV": 1.5, "density_g_per_cm3": 5.4, "volume_Å3_per_atom": 23.5, "magnetic_order": "none", "dimensions_of_bonding": 3, "is_polar": false, "nearest_neighbours_Å": {"P–Se": 2.23, "Ag–P": 2.39, "Ag–Se": 2.53}, "neighbours": {"Ag1": "3 Se (1 at 2.59, 1 at 2.61 and 1 at 2.69 Å) and 3 Ag (1 at 2.89 and 2 at 2.98 Å)", "Ag2": "1 P at 2.39 Å, 2 Se at 2.53 and 3.06 Å and 3 Ag (1 at 2.89, 1 at 3.07 and 1 at 3.23 Å) [1 more Se at 3.48 Å]", "Ag3 and Ag4": "1 P at 2.45 to 2.60 Å, 3 Se at 2.63 to 2.97 Å and 2 Ag at 2.98 to 3.23 Å [AgPSe₃, with angles of 86 to 148°]", "P1 and P2": "2 P at 2.24 to 2.25 Å, 1 Se at 2.23 to 2.26 Å and 1 Ag at 2.45 to 2.60 Å", "P3": "2 Se at 2.24 and 2.26 Å, 1 P at 2.25 Å and 1 Ag at 2.39 Å", "Se1": "1 P at 2.26 Å and 4 Ag at 2.61 to 3.06 Å", "Se2 and Se3": "1 P at 2.23 to 2.24 Å and 2 Ag at 2.53 to 2.70 Å", "Se4": "1 P at 2.26 Å and 3 Ag (1 at 2.63, 1 at 2.69 and 1 at 2.82 Å)"}, "lowest_mixture_of_other_formulas": [{"formula": "Ag2PSe3", "space_group": "P2_12_12_1", "share_of_atoms": 0.434, "formation_energy_eV_per_atom": -0.174, "structure_is_from": "the Materials Project"}, {"formula": "Ag7PSe6", "space_group": "P2_13", "share_of_atoms": 0.342, "formation_energy_eV_per_atom": -0.167, "structure_is_from": "the Materials Project"}, {"formula": "Ag3P11", "space_group": "Cm", "share_of_atoms": 0.224, "formation_energy_eV_per_atom": -0.06, "structure_is_from": "the Materials Project"}], "energy_above_that_mixture_meV_per_atom": -7}, "structure": {"cell": {"a": 6.623, "b": 7.44, "c": 11.425, "alpha": 74.45, "beta": 75.94, "gamma": 76.26}, "sites": [["Ag", "2i", 0.0812, 0.3862, 0.2249], ["Ag", "2i", 0.2803, 0.7485, 0.7963], ["Ag", "2i", 0.3528, 0.4261, 0.3858], ["Ag", "2i", 0.3617, 0.0083, 0.227], ["P", "2i", 0.1612, 0.9345, 0.4549], ["P", "2i", 0.346, 0.1028, 0.5108], ["P", "2i", 0.4274, 0.468, 0.9301], ["Se", "2i", 0.2073, 0.6371, 0.5733], ["Se", "2i", 0.2306, 0.2453, 0.0305], ["Se", "2i", 0.2518, 0.1031, 0.7121], ["Se", "2i", 0.2825, 0.6789, 0.1827]], "relaxed_in": "r²SCAN", "before_relaxation": {"source": "a guess, made by putting other elements into another crystal's structure, and relaxing or resizing it with learned potentials", "space_group": "P-1", "cell": {"a": 6.692, "b": 7.522, "c": 11.508, "alpha": 73.9, "beta": 74.55, "gamma": 76.48}, "sites": [["Ag", "2i", 0.0934, 0.3873, 0.2345], ["Ag", "2i", 0.2536, 0.7388, 0.8046], ["Ag", "2i", 0.3622, 0.4234, 0.3894], ["Ag", "2i", 0.3729, 0.0029, 0.2293], ["P", "2i", 0.1623, 0.9379, 0.4546], ["P", "2i", 0.3452, 0.0998, 0.5126], ["P", "2i", 0.421, 0.4666, 0.9342], ["Se", "2i", 0.2082, 0.6418, 0.5707], ["Se", "2i", 0.2303, 0.2392, 0.0423], ["Se", "2i", 0.2431, 0.0913, 0.7147], ["Se", "2i", 0.2979, 0.6742, 0.1874]]}}, "notes_on_the_results": {"notes": ["Through its 2 to 3 Se, each Ag shares an edge with 0 to 1 Ag, and corners with 4 to 6 Ag (Ag–Se–Ag 61 to 156°). That count leaves out P.", "No moments survive from a start with parallel spins.", "The band gap is indirect, from a point near k = (−0.1, 0.34, 0.27) to a point near k = (0.32, −0.17, 0.39). The least direct gap lies at the zone-boundary point k = (0, 0.5, 0.5). Here k is in the reciprocal axes of the conventional cell."]}, "run_times": {"relaxation_and_ground_state": ["The learned potential PET-MAD, first guess at the structure, which DFT may not use (22 atoms): 18 s on 4 vCPUs (AMD EPYC).", "r²SCAN single point, 2 runs (22 atoms): 13 s (18 k-points, spin-polarised) and 22 s (90 k-points) on 16 vCPUs (AMD EPYC).", "r²SCAN relaxation (22 atoms, 18 k-points, 9 steps): 20 s on 16 vCPUs (AMD EPYC).", "r²SCAN single point with band energies, 4 runs (22 atoms, 18 k-points): from 10 s (bands at 15 k-points) to 36 s (bands at 99 k-points) on 16 vCPUs (AMD EPYC), summing to 92 s.", "Together these used 40 vCPU-minutes."]}}